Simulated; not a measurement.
{"formula": "Ce6Mg23As", "space_group": "Fm-3m", "property": "relaxed structure and formation energy", "method": {"name": "r²SCAN", "program": "dft", "known_error": "On alloys and other crystals with few anions or none in our tests, it missed measured formation enthalpies by 0.05 eV per atom and volumes by 1.5% on average. Its competing phases and elements may have used any of our builds. Put on one zero, their energies agreed within 0.13 meV per atom in nine of ten, but about one magnetic run in fifty ended in another state."}, "notes": ["A learned potential took the relaxation's first steps, and DFT finished it. No distortion of lower symmetry was looked for, except any that an order of spins or orbitals brings, so the crystal may be unstable against one.", "The states at the Fermi level are averaged over about 0.1 eV.", "A label such as Mg1 counts that element's sites, in the structure's order.", "The formation energy is relative to fcc Ce, hcp Mg and black As (not its usual form).", "Our list of phases has no other structure of this formula, so none was compared.", "r²SCAN leaves the 4f electron of trivalent Ce at the Fermi level, which can make an insulator a metal. A partly filled 4f shell has several states in r²SCAN, and a calculation can end in one that is up to 0.1 eV per atom above the lowest.", "r²SCAN can give a metal moments that are too large, or that the real one lacks, and can choose the wrong order.", "The moment on Ce is the spin alone, without the orbital moment, which opposes the spin and is usually larger."], "caution": "Some of these results are doubtful; see the notes after them.", "values": {"formation_energy_eV_per_atom": -0.194, "energy_above_hull_meV_per_atom": 0, "cohesive_energy_eV_per_atom": 2.4, "band_gap_eV": 0.0, "states_at_fermi_level_per_eV_per_atom": 0.65, "unenhanced_sommerfeld_coefficient_mJ_per_K2_per_mol_of_atoms": 1.53, "density_g_per_cm3": 3.17, "volume_Å3_per_atom": 25.76, "magnetic_order": "ferromagnetic", "kind_of_order_is_decided_in_this_method": false, "net_moment_μB_per_formula_unit": 7.97, "dimensions_of_bonding": 3, "is_polar": false, "nearest_neighbours_Å": {"Mg–Mg": 2.98, "Ce–As": 2.99}, "neighbours": {"Ce": "1 As at 2.99 Å and 12 Mg (4 at 3.56, 4 at 3.57 and 4 at 3.70 Å)", "Mg1": "8 Mg at 3.08 Å [cube]", "Mg2": "8 Mg (4 at 2.98 and 4 at 3.18 Å) and 4 Ce at 3.70 Å [icosahedron]", "Mg3": "10 Mg at 3.08 to 3.56 Å and 3 Ce at 3.56 Å", "Mg4": "9 Mg (3 at 2.98, 3 at 3.17 and 3 at 3.22 Å) and 3 Ce at 3.57 Å [icosahedron]", "As": "6 Ce at 2.99 Å [AsCe₆ octahedron]"}, "lowest_mixture_of_other_formulas": [{"formula": "Ce5Mg41", "space_group": "I4/m", "share_of_atoms": 0.472, "formation_energy_eV_per_atom": -0.053, "structure_is_from": "the Materials Project"}, {"formula": "CeMg3", "space_group": "Fm-3m", "share_of_atoms": 0.462, "formation_energy_eV_per_atom": -0.096, "structure_is_from": "the Materials Project"}, {"formula": "CeAs", "space_group": "Fm-3m", "share_of_atoms": 0.067, "formation_energy_eV_per_atom": -1.752, "structure_is_from": "the Materials Project"}], "energy_above_that_mixture_meV_per_atom": -8}, "measured": ["Measured at 298 K: a = 14.573 Å (Wrubl et al., Inorganic Chemistry, 2015; COD 4344481). The relaxed volume is 0.1% smaller. In the measured cell, the relaxed fractional coordinates put every atom within 0.08 Å of its measured place.", "Measured: volume 25.79 Å³/atom (298 K, diffraction)."], "structure": {"cell": {"a": 14.567}, "sites": [["Ce", "24e", 0.295, 0, 0], ["Mg", "4a", 0, 0, 0], ["Mg", "24d", 0, 0.25, 0.25], ["Mg", "32f", 0.1221, 0.1221, 0.1221], ["Mg", "32f", 0.3281, 0.3281, 0.3281], ["As", "4b", 0.5, 0.5, 0.5]], "relaxed_in": "r²SCAN", "before_relaxation": {"source": "a measured one from the Crystallography Open Database", "space_group": "Fm-3m", "cell": {"a": 14.573}, "sites": [["Ce", "24e", 0.2942, 0, 0], ["Mg", "4a", 0, 0, 0], ["Mg", "24d", 0, 0.25, 0.25], ["Mg", "32f", 0.1192, 0.1192, 0.1192], ["Mg", "32f", 0.3267, 0.3267, 0.3267], ["As", "4b", 0.5, 0.5, 0.5]]}}, "notes_on_the_results": {"notes": ["The hull is built from a list of measured and predicted phases of these elements, in the same method. Most of those were relaxed by a learned potential and then loosely by DFT, which in a few left the potential's cell as it was. Where a further search of such a phase's structure and magnetic order ended lower and lowers the hull, that result counts.", "The relaxed crystal is itself among the listed phases, one from the Materials Project, and the Materials Project or the COD lists a sample in its space group.", "The magnetic order is undecided, since the lowest states are too close to rank with confidence."]}, "run_times": {"relaxation_and_ground_state": ["r²SCAN single point (30 atoms, 16 k-points, spin-polarised): 77 s on 4 vCPUs (AMD EPYC).", "r²SCAN single point, 15 runs (spin-polarised): from 37 s (30 atoms, 4×4×4 k-mesh, light settings) to 5.8 min (30 atoms, 128 k-points) on 16 vCPUs (AMD EPYC), summing to 37 min.", "r²SCAN single point (60 atoms, 64 k-points, spin-polarised): 65 min on 32 vCPUs (Intel Xeon).", "r²SCAN relaxation (30 atoms, 4×4×4 k-mesh, spin-polarised, 5 steps): 2.5 min on 16 vCPUs (AMD EPYC).", "r²SCAN single point (30 atoms, 4×4×4 k-mesh, light settings): 19 s on 4 vCPUs (AMD EPYC).", "r²SCAN single point, with its SCF unconverged (60 atoms, 64 k-points, spin-polarised): 33 min on 16 vCPUs (AMD EPYC).", "r²SCAN single point with band energies (30 atoms, 128 k-points, bands at 32 k-points, spin-polarised): 1.9 min on 16 vCPUs (AMD EPYC).", "Together these used 54 vCPU-hours."]}}